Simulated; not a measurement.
{"title": "Dissociative adsorption, on bare Mo(110): InMe₃ dissociates at its bond to Me", "sort": "dissociative adsorption", "process": "Steps of this sort occur in chemical vapour and atomic layer deposition. These molecules and this surface are one of many combinations that were calculated for comparison, and need not be a working process.", "equation": "InMe₃ → InMe₂* + Me*", "notation": "A star marks what is bound to the surface. Me is methyl.", "surface": "bare Mo(110)", "molecules": ["InMe₃, trimethylindium (TMIn)"], "series": [{"series": "on several surfaces: InMe₃ dissociates at its bond to Me", "what_changes": "the surface", "here": "bare Mo(110)"}, {"series": "on bare Mo(110): MMe₃ dissociates at its bond to Me", "what_changes": "the central atom M", "here": "In"}], "method": {"slab": "The slab was cut from the bulk crystal, with 4 atomic layers. The lowest 2 are held at the bulk's places. The cell has r²SCAN+rVV10's own lattice constants. For this record DFT relaxed all but the 32 held atoms of the slab's 64 (Mo₆₄), in a periodic cell of 10.89 by 10.89 Å at 109° (1.12 nm²) that is 25 Å high.", "dft": "Plane-wave PAW DFT in our DFT code, with a cutoff of 510 eV (around which the plane waves fade out), a 3×3 mesh of k-points centred on Γ, Gaussian smearing of 0.2 eV and a dipole correction. Each gas is one molecule in a box, at the same cutoff. Structures were converged on r²SCAN+rVV10's own forces, to 0.03 eV/Å unless a doubt says otherwise, by our optimiser, in which a learned potential only chooses the next point. Each energy is then a single point with a search for lower electronic states, magnetic ones included. The values in rev-vdW-DF2 and RPBE are such single points on r²SCAN+rVV10's structures, and not those methods' own minima or saddles. RPBE has no dispersion term, so can put a state that dispersion binds, as it does a large adsorbed molecule, far too high.", "search": "Paths were searched with the potential PET-MAD (PET-MAD-S 1.6, learned from r²SCAN without spin), with D3(BJ) added. From 4 choices of reacting atoms it relaxed 160 poses with the bonds half made, tried to climb from 32 of them to saddles, and drove the bonds from 20 other starts, and found 18 paths, repeats included. The choices were of these sorts: over one Mo atom; with the molecule's In brought to a Mo atom bonded to ten Mo, and its C to a Mo atom bonded to ten Mo. A second learned potential made 118 further searches for saddles and relaxed 200 poses of the adsorbed gas. One of the lowest paths was then tried in DFT. A lower path, or another reaction altogether, may exist. Any barrier between the gas and the path's start wasn't searched for in DFT.", "zero_point_terms": "They are harmonic, from the vibrations of 14 atoms at and around the reacting bonds, with all the others held. Each is for r²SCAN+rVV10's own states, and needn't suit a method whose value is between others."}, "known_errors": ["This sort of step missed our check against measurements. Against 10 barriers from the gas to the dissociation of H₂, CH₄ and NH₃ on elemental metals, derived from experiments, r²SCAN+rVV10 was off by 0.34 eV on average (55% of their mean size), and too low in 9. Of 24 differences over 0.3 eV between those cases, r²SCAN+rVV10 had the right sign in 24, and was off by 0.26 eV (35%) on average. Most of the references are for a rigid face, where ours relaxes. That of H₂ on Ru is on the way in from the gas, where ours is a later saddle. No precursor was checked.", "In 97 random steps of this kind, searched with one potential, a second search with twice the tries found a path more than 0.1 eV lower, or one with no barrier, in 16, where barriers averaged 0.9 eV. Three slower ones hadn't ended, and neither search can find a mechanism that wasn't among its routes.", "On our structures, mostly of non-metals, VASP's single points repeated 133 of r²SCAN+rVV10's barriers to 0.008 eV on average (1% of their mean size), and 159 reaction energies to 0.012 eV (1%). A finer k-mesh moved such values by under 0.01 eV on average (under 1%), and by 0.17 eV at most.", "Energies are electronic ones, extrapolated to no smearing, with no zero-point, thermal or entropy terms and no spin–orbit coupling. They hold for this slab and coverage, and the slab's size wasn't varied for this case."], "doubts": ["Some of these results are doubtful; see the notes after them."], "reacting_bonds": {"site_and_mechanism": "over one Mo atom (as the search began, since a pair that it drew together doesn't meet on the path)", "bonds_to_break": ["In65–C70"], "pairs_that_the_search_drew_together": ["In65–Mo52", "C70–Mo52"]}, "outcome": "No barrier was found along this path. DFT followed it downhill to the reacted state. It starts 0.55 eV below the reactants apart, with the gas's nearest atom 3.6 Å from one of the surface's.", "values": [{"quantity": "barrier from the path's start to its end", "definition": "No saddle was found, in r²SCAN+rVV10. The other methods didn't test that.", "eV": {"r²SCAN+rVV10": 0.0}}, {"quantity": "reaction energy, with further reactions", "definition": "The energy of the path's end less that of the reactants apart. It's negative where the step releases energy. The product is the minimum in which this path ends, and may not be the lowest. It isn't that of the equation as written, since other bonds have changed too (in the path's end, Mo53–In65, Mo54–In65, Mo55–C66, Mo56–C66, Mo57–In65, Mo58–In65 and Mo60–C66 formed, and In65–C66 parted).", "eV": {"r²SCAN+rVV10": -4.39, "rev-vdW-DF2": -4.0, "RPBE": -2.52}, "agreement": "The slab's 2 methods with dispersion agree on the sign, and span 0.39 eV, or 9% of r²SCAN+rVV10's value. RPBE, without dispersion, has the same sign as r²SCAN+rVV10.", "zero_point_term_to_add_eV": {"r²SCAN+rVV10": -0.06}}, {"quantity": "reaction energy to the lowest product found", "definition": "The same equation's energy, to the lowest product of a separate search over sites and conformers, which a learned potential proposed and DFT relaxed. No path to that product was calculated. This case's series take this value. Its route or site, before it relaxed: over one Mo atom. In it In65 is bonded to C66, C74, Mo53, Mo52, Mo56 and Mo49; C70 is bonded to H73, H71, H72, Mo64, Mo63 and Mo52.", "eV": {"r²SCAN+rVV10": -3.34, "rev-vdW-DF2": -2.98, "RPBE": -1.52}, "agreement": "The slab's 2 methods with dispersion agree on the sign, and span 0.36 eV, or 11% of r²SCAN+rVV10's value. RPBE, without dispersion, has the same sign as r²SCAN+rVV10."}], "states": {"about": "All of these are r²SCAN+rVV10's, unless a key names another method. An atom's number is its place in the cell, and a bonded neighbour is any atom within about 1.3 times the sum of the covalent radii, which at a saddle can be a mere contact. Energies count from the surface before the step, with any arriving gas far away. Where a molecule has no bound empty level, its LUMO is a state of its box. A d band's centre is taken from 10 eV below the Fermi level to 5 eV above. The dipole is the whole cell's, and is positive where its positive end is on top.", "in_order": [{"state": "the surface before the step", "is": "a minimum", "bonded_neighbours_Å": {"Mo52": "10 Mo at 2.65 to 3.14"}, "bader_charges_e": {"Mo52": -0.07}, "work_function_eV": 4.74, "d_band_centres_from_the_fermi_level_eV": {"Mo52": -0.34}, "dipole_e_Å": 0.08}, {"state": "the arriving gas", "is": "a molecule of InC₃H₉", "lengths_Å": {"In65–C70": 2.17}, "bonded_neighbours_Å": {"In65": "C66 2.17, C70 2.17, C74 2.17", "C70": "H71 1.09, H72 1.09, H73 1.09, In65 2.17"}, "bader_charges_e": {"In65": 1.23, "C70": -0.38}, "homo_lumo_gap_eV": {"r²SCAN+rVV10": 4.75}}, {"state": "the path's start", "is": "no minimum, but the point from which DFT's free relaxation began, as the potential's search placed it", "energy_eV": -0.55, "lengths_Å": {"In65–C70": 2.18, "In65–Mo52": 4.27, "C70–Mo52": 3.98}}, {"state": "the path's end", "is": "a minimum", "energy_eV": -4.39, "lengths_Å": {"In65–C70": 5.01, "In65–Mo52": 5.26, "C70–Mo52": 2.29}, "bonded_neighbours_Å": {"Mo52": "C70 2.29, 10 Mo at 2.66 to 3.15", "In65": "C74 2.16, Mo58 2.78, Mo53 2.83, Mo57 3.14, Mo54 3.16", "C70": "H73 1.11, H72 1.12, H71 1.12, Mo52 2.29, Mo64 2.43, Mo49 2.44"}, "bader_charges_e": {"Mo52": 0.2, "In65": 0.35, "C70": -0.56, "sum over the atoms from the gas": -1.12}, "work_function_eV": 4.12, "dipole_e_Å": 0.44, "other_bonds_since_the_reactants": "Mo49–C70, Mo53–In65, Mo54–In65, Mo55–C66, Mo56–C66, Mo57–In65, Mo58–In65, Mo60–C66 and 1 more formed, and In65–C66 parted"}]}, "structures": {"about": "Positions in Å of the reacting groups and the atoms that hold them, with the vacuum along +z. The slab is periodic in its plane, so two bonded atoms may be printed a cell apart. The minima and saddles are r²SCAN+rVV10's.", "the path's start": "Mo49 3.63 5.14 12.59; Mo52 4.54 2.57 12.60; Mo53 6.35 5.13 12.60; Mo54 5.45 7.70 12.59; Mo55 4.54 10.27 12.59; Mo56 7.26 2.57 12.60; Mo57 9.07 5.13 12.59; Mo58 8.16 7.70 12.59; Mo60 9.98 2.57 12.59; Mo64 1.82 2.57 12.60; In65 5.57 3.03 16.72; C66 7.10 1.49 16.53; H67 7.32 1.14 17.55; H68 8.02 1.89 16.12; H69 6.77 0.64 15.94; C70 3.45 2.60 16.43; H71 3.28 1.70 15.83; H72 2.92 3.44 15.98; H73 3.03 2.43 17.43; C74 6.06 4.84 17.82; H75 5.60 4.75 18.81; H76 7.13 4.97 17.95; H77 5.65 5.74 17.35", "the path's end": "Mo49 3.60 5.12 12.63; Mo52 4.57 2.54 12.61; Mo53 6.34 5.10 12.56; Mo54 5.45 7.72 12.64; Mo55 4.58 10.28 12.62; Mo56 7.23 2.59 12.62; Mo57 9.06 5.16 12.63; Mo58 8.18 7.73 12.58; Mo60 9.99 2.54 12.63; Mo64 1.80 2.60 12.63; In65 7.27 6.44 14.87; C66 8.48 1.72 14.34; H67 9.44 2.12 14.74; H68 8.42 0.68 14.74; H69 7.69 2.28 14.89; C70 3.33 3.40 14.34; H71 2.36 3.00 14.73; H72 3.38 4.44 14.75; H73 4.11 2.84 14.89; C74 7.18 6.32 17.02; H75 6.79 5.35 17.32; H76 8.18 6.45 17.44; H77 6.53 7.11 17.41"}, "notes_on_the_results": {"doubts": ["By the path's end, Mo53–In65, Mo54–In65, Mo55–C66, Mo56–C66, Mo57–In65, Mo58–In65 and Mo60–C66 formed, and In65–C66 parted too. The equation doesn't show that, and the energies include it."]}, "run_times": ["search for the step's paths with the learned potential PET-MAD and D3(BJ) (77 atoms): 1,242 s on 16 vCPUs (AMD EPYC).", "first guesses at the step's saddles with the learned potential PET-MAD and D3(BJ) (77 atoms): 265 s on 16 vCPUs (AMD EPYC).", "searches for saddles and their ends with a learned potential, and not DFT, 2 runs (77 atoms): 39 to 67 s each on one shared H100.", "relaxations with a learned potential, and not DFT, 2 runs (77 atoms): 33 to 38 s each on one shared H100.", "checks of the proposed structures with the learned potential PET-MAD and D3(BJ), 2 runs (77 atoms): 18 to 40 s each on 8 vCPUs (AMD EPYC, Intel Xeon).", "r²SCAN+rVV10 relaxation in our DFT code, with the learned potential PET-MAD choosing the steps, 5 runs (64 to 77 atoms): 136 to 1,616 s each on 16 vCPUs (AMD EPYC, Intel Xeon).", "r²SCAN+rVV10 single point in our DFT code, with a search for lower electronic states, 7 runs (64 to 77 atoms): 494 to 2,012 s each on 16 vCPUs (AMD EPYC, AMD EPYC 9755, Intel Xeon).", "r²SCAN+rVV10 relaxation of a molecule in our DFT code, with the learned potential PET-MAD choosing the steps (13 atoms): 16 s on 8 vCPUs (AMD EPYC).", "r²SCAN+rVV10 single point of a molecule in our DFT code, with a search for lower electronic states (13 atoms): 22 s on 8 vCPUs (AMD EPYC).", "r²SCAN+rVV10 search for saddles and their ends in our DFT code, with the learned potential PET-MAD choosing the steps (77 atoms): 1,281 s on 16 vCPUs (AMD EPYC).", "search for the lowest product with the learned potential PET-MAD and D3(BJ) (77 atoms): 171 s on 16 vCPUs (Intel Xeon).", "rev-vdW-DF2 single point in our DFT code, with a search for lower electronic states, 3 runs (64 to 77 atoms): 246 to 656 s each on 16 vCPUs (AMD EPYC, AMD EPYC 9755).", "RPBE single point in our DFT code, with a search for lower electronic states, 3 runs (64 to 77 atoms): 235 to 805 s each on 16 vCPUs (AMD EPYC, Intel Xeon).", "rev-vdW-DF2 single point of a molecule in our DFT code, with a search for lower electronic states (13 atoms): 30 s on 8 vCPUs (AMD EPYC).", "RPBE single point of a molecule in our DFT code, with a search for lower electronic states (13 atoms): 18 s on 8 vCPUs (AMD EPYC).", "r²SCAN+rVV10 force constants by finite differences in our DFT code, 2 runs (64 to 77 atoms): 239 to 11,070 s each on 16 vCPUs (Intel Xeon).", "r²SCAN+rVV10 force constants by finite differences in our DFT code (13 atoms): 418 s on 8 vCPUs (AMD EPYC)."]}